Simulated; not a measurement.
{"film": "amorphous In–Ga–Zn oxide (In:Ga:Zn = 1:4:1)", "defect": "an oxygen vacancy", "method": "Plane-wave PAW DFT in VASP 6.6.1, with the potentials In_d, Ga_d_GW, Zn, O and H, at 450 eV, in a periodic amorphous cell of about 72 metal atoms, made self-consistent at the one k-point (¼, ¼, ¼). Each run begins with a rough one in PBEsol, which in a charged cell gives a BRMIX warning, as it starts from neutral atoms. Every run is a single point at a structure that r²SCAN relaxed in our DFT code, in a cell that a learned potential had quenched. A defect's structure is a minimum from a search about one site. It needn't be the lowest there, nor its charge the stable one. The cell has one defect for about 100 O, and a uniform background cancels any charge. Its O are matched to the perfect film's by the least movement, which also names any vacant site, and a distance from the defect is from the nearest of that site and its H. The O K edge is the absorption of X-rays by one O's 1s electron, in the dipole approximation, as the mean of three polarisations. The cell is made self-consistent, without spin, with a whole 1s electron or half of one taken from that O and from the cell, in the meta-GGA r²SCAN or LAK. With that density held, the empty levels are found at four special k-points. A line's energy is its level, plus the cost in total energy of the whole hole in the same functional, plus one constant for each method, which puts crystalline ZnO's highest peak at 537.6 eV, the median of seven published spectra, which span 1.1 eV. Lines are Gaussians, 1 eV wide at half height, and there are no vibrations or excitations of a second electron. Everything is for 528 to 548 eV. The edge is where the cross-section first reaches 0.25 Mb, the mean energy is weighted by it, and a peak is a maximum that stands out by 3% of the highest. An initial-state shift is the depth of r²SCAN's 1s level with no hole, less the mean in the perfect cell. For that, the levels of the half of the atoms that lie furthest from the defect are aligned with the perfect cell's. The O is the hydroxyl's, or at a vacancy the one within 4 Å whose level the vacancy changes most, up or down. It's compared with the O at the same site of the perfect film. A film's spectrum would be the mean over all its O. In, Ga and Zn count as bonded to O within 2.65, 2.35 and 2.5 Å, and to H within 2.45, 2.2 and 2.25, and H to O within 1.3.", "film's_making": "The film is modelled by 8 cubic, periodic and stoichiometric cells of 174 atoms, with no surface and no hydrogen of their own. A learned potential cooled each from a melt, at 10 K/ps from 1,900 to 700 K, at no pressure. r²SCAN relaxed the cells to zero pressure, though a cube keeps a shear stress of about 1 GPa, and aged them: it put a vacancy (neutral, and +2) or a proton at each O, or a hydride beside each metal atom, relaxed, undid that and relaxed again, and kept any form that was over 0.04 eV lower with no O–O or metal–metal bond. A wider search can still find lower ones. A sputtered or ALD film isn't made so, and its structure may differ.", "known_errors": "At three sites in r²SCAN with a whole hole, a 3×3×3 mesh in place of the four k-points changed the cross-section by 1% on average, and moved the edge and peaks by at most 0.1 eV, though a faint peak can come or go. No larger cell was tried, and no second code has repeated a spectrum.", "lab_check": "Six measured peaks of crystalline β-Ga₂O₃, In₂O₃ and Mg(OH)₂ were compared with our nearest ones. On the scale that we had fixed beforehand, from the highest peaks of ZnO and MgO, r²SCAN's with a whole hole were 1.0 eV off on average, or 30% of the peaks' spacing, which misses our bar of 15%. That matched different peaks of MgO, so after seeing the spectra we set the scale here on ZnO alone. On it the miss is 0.5 eV (15%) with a whole hole in either functional, which is no fresh test. Half a hole does as well on the oxides, but gives no separate first peak in the hydroxide. The heights weren't checked, and we found no measured spectrum of a film like these or of a defect.", "series": "O K edges: oxygen vacancies in amorphous In–Ga–Zn oxide (In:Ga:Zn = 1:4:1)", "cell": {"name": "cell 6, site 145", "atoms_with_no_defect": "In12 Ga48 Zn12 O102", "side_Å": 13.08, "film's_density_g/cm³": 5.53}, "charge": "0", "metals_about_the_vacant_site_in_the_perfect_film": "Ga3", "atoms_within_4_Å_of_the_defect_or_described_below,_by_their_numbers_in_this_cell,_xyz_in_Å": "the vacant site: 0.00 0.00 0.00; Ga 42: -0.31 -1.08 0.75; Ga 35: 1.64 0.00 -0.30; O 164: -1.40 -0.75 -0.82; Ga 21: -1.36 1.10 -0.97; O 137: -1.25 1.97 0.71; O 95: 1.78 1.94 -0.17; O 117: -1.57 -0.46 2.10; O 123: 0.05 1.76 -2.08; O 83: 1.86 -0.36 -2.15; O 168: -0.70 -2.85 1.22; Ga 32: -1.81 1.36 2.45; O 115: 3.43 0.13 0.53; Ga 15: 1.20 3.13 -1.49; O 106: 1.75 -3.16 -0.72; Ga 19: -2.70 -2.05 -1.44; Ga 47: 0.75 0.79 -3.55; O 163: -2.73 1.75 -1.94; Ga 23: 3.23 1.97 0.94; O 172: 1.80 -2.35 2.63", "about_this_form": ["The film doesn't go back once this defect is undone, so its changes include a lasting rearrangement."], "O": "atom 137", "is": "the most changed O within 4 Å", "neighbours_(and_how_many_O_each_metal_has)": "Ga at 1.90 Å (4 O), Ga at 1.92 Å (4 O), In at 2.08 Å (4 O)", "from_the_defect_Å": 2.44, "in_the_perfect_film": "Ga at 1.87 Å (4 O), Ga at 1.91 Å (6 O), In at 2.02 Å (4 O)", "moved_from_there_Å": 0.47, "initial-state_shift_in_r²SCAN_eV": 0.69, "of_which_the_change_from_the_perfect_film_eV": 0.99, "absorption_in_the_perfect_film": {"cross-section_in_Mb_at_every_0.5_eV_from_528_eV": {"r²SCAN, whole hole": "0.00 0.00 0.00 0.00 0.00 0.01 0.08 0.20 0.33 0.42 0.46 0.48 0.54 0.73 0.85 0.86 0.81 0.80 0.82 0.79 0.82 0.78 0.70 0.68 0.63 0.58 0.58 0.62 0.59 0.53 0.51 0.54 0.52 0.44 0.40 0.37 0.32 0.31 0.33 0.35 0.35", "r²SCAN, half a hole": "0.00 0.00 0.00 0.00 0.00 0.02 0.08 0.19 0.35 0.43 0.45 0.43 0.50 0.62 0.77 0.86 0.77 0.77 0.86 0.92 0.94 0.90 0.90 0.87 0.76 0.70 0.76 0.80 0.74 0.68 0.70 0.72 0.63 0.56 0.50 0.43 0.41 0.40 0.41 0.42 0.40", "LAK, whole hole": "0.00 0.00 0.00 0.00 0.00 0.03 0.12 0.24 0.34 0.40 0.44 0.46 0.54 0.74 0.86 0.85 0.81 0.79 0.75 0.72 0.75 0.71 0.66 0.64 0.60 0.57 0.57 0.61 0.58 0.53 0.53 0.55 0.50 0.41 0.39 0.36 0.32 0.31 0.33 0.34 0.34"}, "peaks_in_eV_(and_Mb)": {"r²SCAN, whole hole": "535.3 (0.86), 536.8 (0.82), 538.0 (0.82), 541.6 (0.63), 543.7 (0.55)", "r²SCAN, half a hole": "535.4 (0.86), 537.9 (0.94), 541.4 (0.80), 543.3 (0.73)", "LAK, whole hole": "535.2 (0.87), 538.0 (0.75), 541.5 (0.61), 543.5 (0.55)"}, "edge_eV": {"r²SCAN, whole hole": 531.7, "r²SCAN, half a hole": 531.68, "LAK, whole hole": 531.57}, "mean_energy_eV": {"r²SCAN, whole hole": 539.05, "r²SCAN, half a hole": 539.49, "LAK, whole hole": 539.01}}, "absorption_with_the_defect": {"cross-section_in_Mb_at_every_0.5_eV_from_528_eV": {"r²SCAN, whole hole": "0.00 0.00 0.00 0.00 0.00 0.00 0.01 0.08 0.17 0.25 0.59 1.04 1.09 0.86 0.80 0.88 0.81 0.83 1.12 1.20 0.96 0.71 0.58 0.56 0.54 0.45 0.37 0.32 0.30 0.28 0.31 0.33 0.35 0.38 0.36 0.35 0.34 0.32 0.31 0.32 0.34", "r²SCAN, half a hole": "0.00 0.00 0.00 0.00 0.00 0.00 0.02 0.08 0.18 0.30 0.50 0.78 0.92 0.84 0.82 0.83 0.76 0.90 1.33 1.57 1.32 0.99 0.88 0.85 0.74 0.60 0.50 0.43 0.39 0.39 0.38 0.41 0.45 0.44 0.43 0.41 0.38 0.35 0.35 0.37 0.37", "LAK, whole hole": "0.00 0.00 0.00 0.00 0.00 0.00 0.02 0.10 0.17 0.26 0.61 1.02 1.04 0.84 0.81 0.86 0.78 0.88 1.17 1.14 0.84 0.61 0.53 0.55 0.52 0.43 0.37 0.33 0.30 0.29 0.31 0.33 0.36 0.38 0.35 0.34 0.33 0.31 0.30 0.31 0.32"}, "peaks_in_eV_(and_Mb)": {"r²SCAN, whole hole": "533.8 (1.13), 535.5 (0.88), 537.3 (1.22), 544.5 (0.38)", "r²SCAN, half a hole": "534.0 (0.92), 537.4 (1.57), 544.1 (0.45)", "LAK, whole hole": "533.7 (1.09), 535.4 (0.86), 537.2 (1.21), 544.4 (0.38)"}, "edge_eV": {"r²SCAN, whole hole": 532.49, "r²SCAN, half a hole": 532.32, "LAK, whole hole": 532.47}, "mean_energy_eV": {"r²SCAN, whole hole": 538.41, "r²SCAN, half a hole": 538.8, "LAK, whole hole": 538.38}}, "change_from_the_perfect_film_eV": {"edge": {"r²SCAN, whole hole": 0.78, "r²SCAN, half a hole": 0.64, "LAK, whole hole": 0.9}, "mean energy": {"r²SCAN, whole hole": -0.64, "r²SCAN, half a hole": -0.69, "LAK, whole hole": -0.62}}, "run_times": ["r²SCAN ground state, with core levels and field gradients, in VASP, 2 runs (173 to 174 atoms): 579 to 822 s each on 16 vCPUs (Intel Xeon).", "r²SCAN single point with a core hole, and its absorption at that density, in VASP, 2 runs (173 to 174 atoms): 2,604 to 2,927 s each on 16 vCPUs (AMD EPYC, Intel Xeon).", "r²SCAN single point with half a core hole, and its absorption at that density, in VASP, 2 runs (173 to 174 atoms): 2,378 to 5,097 s each on 16 vCPUs (Intel Xeon).", "LAK single point with a core hole, and its absorption at that density, in VASP, 2 runs (173 to 174 atoms): 3,011 to 3,563 s each on 16 vCPUs (AMD EPYC, Intel Xeon).", "LAK ground state, with core levels and field gradients, in VASP, 2 runs (173 to 174 atoms): 875 to 884 s each on 16 vCPUs (Intel Xeon)."]}